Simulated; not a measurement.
{"material": "amorphous Al₄₇Hf₃₆La₁₇ oxide", "nominal_atomic_percent": {"Al": 17.54, "Hf": 13.43, "La": 6.34, "O": 62.69}, "how_its_cells_were_made": "The learned potential PET-MAD-S 1.6 cooled 6 melts of about 100 atoms (starting temperature 4100 to 4500 K) at 91 to 99 K/ps, with its pressure corrected to DFT's, to 45% of their starting temperature, and then to 300 K in a few ps. VASP, in r²SCAN+rVV10 without spin, then relaxed each glass's atoms and volume at 0 K. Springs kept the hot anions from pairing. So fast a quench leaves more disorder than a real glass has, and the composition may really crystallise or unmix.", "cells": 6, "density": {"method": "The volume that VASP's r²SCAN+rVV10 gave after the learned potential's quench.", "known_error": "It was 4% from the measured density (root mean square) in 45 oxide glasses and dense films.", "g_per_cm3": 6.2}, "thermal_conductivity": {"method": "Calculated by the harmonic theory of Allen and Feldman, in r²SCAN+rVV10 without spin, by our plane-wave PAW DFT code. That relaxed each cell's atoms again at its volume, to 0.003 eV/Å, and found its force constants by perturbation theory, at 500 eV and Γ. They were interpolated to 4×4×4 wavevectors, with the long-ranged forces of the Born charges. A mode's diffusivity sums its couplings to the others by the heat flux, and we gave that sum's delta function a Gaussian's standard deviation of 1.2 to 1.3 meV, which is four spacings of the lower half of the modes. The modes have Bose–Einstein statistics, and the structure is frozen at every temperature. Anharmonicity, the long free paths of sound waves, any electrons' heat and a film's interfaces are left out.", "known_error": "It usually reads low, and it failed its check on films. For about 55 bulk oxide glasses at room temperature, it gave a median 0.8 of the measured value, and 0.65 to 1.1 for eight in ten. About a quarter of those were measured as diffusivities, which we multiplied by our own heat capacities. For 19 oxide and nitride films the median was 0.8 too, but that range was 0.5 to 1.6, and it predicted the changes between one laboratory's films no better than assuming none. In–Zn and In–Ga–Zn oxides read 0.45 to 0.75, and no oxide of Hf or Zr could be checked. Other temperatures are nearly unchecked, and the cold values can be much lower still, as Si₃N₄'s was at 100 K.", "numerical_tests": "In tests on three to fourteen oxide cells each, other k-points, a higher cutoff or HSE06 moved the value at 300 K by under 2%. Twice the atoms moved Al₂O₃'s by 2%, and SiO₂'s by −1 ± 8%. VASP's force constants, with our own sum, agreed within 3% in two cells.", "cautions": ["Some of these results are doubtful; see the notes after them."], "at_300_k_w_per_m_k": 0.803, "its_standard_error_over_the_cells": 0.01, "by_cell_at_300_k_w_per_m_k": {"1": 0.819, "2": 0.807, "3": 0.803, "4": 0.806, "5": 0.825, "6": 0.759}, "thermal_diffusivity_at_300_k_mm2_per_s": 0.343, "by_temperature_w_per_m_k": {"100 K": 0.361, "150 K": 0.519, "200 K": 0.643, "250 K": 0.735, "300 K": 0.803, "400 K": 0.89, "500 K": 0.94, "600 K": 0.971}, "notes_on_the_results": {"cautions": ["In cell 2, some interpolated modes away from Γ are imaginary, and are left out."]}}, "minimum_thermal_conductivity": {"method": "Cahill and Pohl's formula, for comparison, with the speeds of sound from Voigt's averages of VASP's r²SCAN+rVV10 elastic constants. For those a learned potential proposed how the ions follow a strain.", "known_error": "For about 75 oxides and nitrides, the value at 300 K was a median 1.0 times the measured one, and 0.7 to 1.6 for eight in ten. Such cells' Young's moduli average about a fifth under the measured ones, so the speeds are probably a tenth low.", "longitudinal_and_transverse_speeds_km_per_s": [5.3, 2.82], "at_300_k_w_per_m_k": 0.99, "at_high_temperature_w_per_m_k": 1.1}, "thermodynamics": {"method": "Our harmonic sums over the same r²SCAN+rVV10 modes of our DFT code, at constant volume.", "known_error": "They weren't checked against measurements. They leave out anharmonicity, expansion, the glass transition and the configurational entropy.", "heat_capacity_j_per_g_k": {"100 K": 0.148, "150 K": 0.225, "200 K": 0.29, "250 K": 0.34, "300 K": 0.378, "400 K": 0.428, "500 K": 0.458, "600 K": 0.476}, "vibrational_entropy_at_300_k_j_per_k_and_mole_of_atoms": 18.3, "zero_point_energy_mev_per_atom": 75.2}, "vibrations": {"method": "Our sums over the same harmonic r²SCAN+rVV10 modes and Allen–Feldman diffusivities of our DFT code, with the cells pooled. A participation ratio is 1 where all atoms share a mode's energy equally.", "known_error": "They weren't checked against measurements. In four cells of various glasses, VASP's wavenumbers agreed within about 5 cm⁻¹ (root mean square). So small a cell describes the lowest band poorly, and overstates a localised mode's participation ratio.", "columns": ["per cent of the modes", "their mean diffusivity in mm²/s", "per cent of the conductivity at 300 K", "their mean participation ratio at Γ", "per cent of the infrared intensity at Γ, by the Born charges of every cell"], "by_wavenumber_per_cm": {"0 to 100": [8.8, 0.52, 18.4, 0.17, 1.2], "100 to 200": [15.8, 0.354, 21.8, 0.29, 5.5], "200 to 300": [14.5, 0.324, 17.0, 0.41, 10.8], "300 to 400": [13.6, 0.328, 14.5, 0.39, 15.1], "400 to 500": [13.1, 0.328, 12.1, 0.36, 19.7], "500 to 600": [11.0, 0.305, 7.9, 0.32, 15.8], "600 to 700": [8.6, 0.267, 4.4, 0.27, 12.9], "700 to 800": [7.8, 0.219, 2.6, 0.2, 10.1], "800 to 900": [5.5, 0.202, 1.3, 0.15, 6.7], "900 to 1000": [1.3, 0.096, 0.1, 0.04, 2.0], "1000 to 1100": [0.1, 0.022, 0.0, 0.02, 0.1]}}, "dielectric_response": {"method": "Perturbation theory in r²SCAN+rVV10 by our DFT code, on a shifted 2×2×2 mesh, with the ions' part from the harmonic modes at Γ. One soft mode can dominate that part in a cell, so these are medians over every cell.", "known_error": "These weren't themselves checked against measurements. In 356 oxide cells both constants were a median 2% above those of a method in VASP, whose static constant erred by about 25% against measured oxides. That one was 1.6 to 1.8 times too high for five of nine films with much La or Zr, and only 0.4 to 0.6 of the four highest measured constants, those of Nb₂O₅, SrTa₂O₆, LaLuO₃ and a bismuth borate.", "electronic_dielectric_constant": 3.59, "static_dielectric_constant": 14.9, "mean_born_charges_e": {"Al": 2.84, "Hf": 4.64, "La": 4.1, "O": -2.21}}, "run_times": ["r²SCAN+rVV10 relaxation, perturbation theory with a field and Allen–Feldman sums in our DFT code, 6 runs (99 to 102 atoms): 555 to 702 s each on 16 vCPUs (AMD EPYC)."]}